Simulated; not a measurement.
{"formula": "La3ScTe4", "space_group": "Cmmm", "property": "relaxed structure and formation energy", "method": {"name": "r²SCAN+rVV10", "program": "dft"}, "notes": ["A learned potential took the relaxation's first steps, and DFT finished it. No distortion of lower symmetry was looked for, except any that an order of spins or orbitals brings, so the crystal may be unstable against one.", "The values with spin–orbit coupling rest on a further run, with no atom moved. All the others leave it out.", "The hull is built from a list of measured and predicted phases of these elements, in the same method. Most of those were relaxed by a learned potential and then loosely by DFT, which in a few left the potential's cell as it was.", "In our tests the cohesive energies of 22 transition metals missed by 0.4 eV per atom on average, and a compound carries its elements' errors in proportion.", "The states at the Fermi level are averaged over about 0.1 eV.", "A label such as La1 counts that element's sites, in the structure's order.", "The formation energy is relative to double hcp La, hcp Sc (ferromagnetic in r²SCAN+rVV10, unlike the real metal; the moments lower that metal by about 40 meV per Sc atom) and trigonal Te.", "Our list of phases has no other structure of this formula, so none was compared."], "structure": {"cell": {"a": 8.985, "b": 12.658, "c": 4.452}, "sites": [["La", "2a", 0, 0, 0], ["La", "4f", 0.25, 0.25, 0.5], ["Sc", "2b", 0.5, 0, 0], ["Te", "4h", 0.2712, 0, 0.5], ["Te", "4i", 0, 0.261, 0]], "relaxed_in": "r²SCAN+rVV10", "before_relaxation": {"source": "a calculated one from the Alexandria database", "space_group": "Cmmm", "cell": {"a": 9.054, "b": 12.693, "c": 4.448}, "sites": [["La", "2a", 0, 0, 0], ["La", "4f", 0.25, 0.25, 0.5], ["Sc", "2b", 0.5, 0, 0], ["Te", "4h", 0.2709, 0, 0.5], ["Te", "4i", 0, 0.2608, 0]]}}, "values": {"formation_energy_eV_per_atom": -1.666, "energy_above_hull_meV_per_atom": 56, "cohesive_energy_eV_per_atom": 5.03, "band_gap_eV": 0.0, "states_at_fermi_level_per_eV_per_atom": 0.71, "unenhanced_sommerfeld_coefficient_mJ_per_K2_per_mol_of_atoms": 1.66, "density_g_per_cm3": 6.38, "volume_Å3_per_atom": 31.65, "magnetic_order": "none", "formation_energy_with_spin_orbit_eV_per_atom": -1.659, "band_gap_with_spin_orbit_eV": 0.0, "states_at_fermi_level_with_spin_orbit_per_eV_per_atom": 0.7, "dimensions_of_bonding": 3, "is_polar": false, "nearest_neighbours_Å": {"Sc–Te": 3.03, "La–Te": 3.17}, "neighbours": {"La1": "6 Te at 3.30 Å [LaTe₆ octahedron, angles 85 to 95°]", "La2": "6 Te at 3.17 Å [LaTe₆ octahedron, angles 85 to 95°]", "Sc": "6 Te at 3.03 Å [ScTe₆ octahedron, angles 85 to 95°]", "Te1": "2 Sc at 3.03 Å and 4 La (2 at 3.17 and 2 at 3.30 Å)", "Te2": "1 Sc at 3.03 Å and 5 La (4 at 3.17 and 1 at 3.30 Å)"}, "lowest_mixture_of_other_formulas": [{"formula": "LaTe", "space_group": "Fm-3m", "share_of_atoms": 0.75, "formation_energy_eV_per_atom": -1.842, "structure_is_from": "the Materials Project"}, {"formula": "ScTe", "space_group": "P6_3/mmc", "share_of_atoms": 0.25, "formation_energy_eV_per_atom": -1.363, "structure_is_from": "the Materials Project"}], "energy_above_that_mixture_meV_per_atom": 56}, "notes_on_the_results": {"notes": ["Through its 6 Te, La1 shares edges with 10 La and 2 Sc, and corners with 6 Sc. Through its 6 Te, La2 shares edges with 8 La and 4 Sc, and corners with 6 La (La–Te–La 173 to 175°). Through its 6 Te, Sc shares edges with 10 La and 2 Sc, and corners with 6 La.", "No lower state came from starting with parallel or opposed spins."], "on_the_method": {"known_error": "On compounds with a large volume per atom in our tests, it missed measured formation enthalpies by 0.06 eV per atom and volumes by 1.7% on average. Its competing phases and elements may have used any of our builds. Put on one zero, their energies agreed within 0.13 meV per atom in nine of ten, but about one magnetic run in fifty ended in another state."}}, "run_times": {"relaxation_and_ground_state": ["The learned potential PET-MAD, first guess at the structure, which DFT may not use (8 atoms): 12 s on 4 vCPUs (AMD EPYC).", "r²SCAN+rVV10 single point, 7 runs (8 atoms): from 7 s (120 k-points, light settings) to 27 s (120 k-points, spin-polarised, light settings) on 4 vCPUs (AMD EPYC), summing to 1.7 min.", "r²SCAN+rVV10 single point, 4 runs (16 atoms, spin-polarised, light settings): from 10 s (60 k-points) to 15 s (64 k-points) on 16 vCPUs (AMD EPYC), summing to 48 s.", "r²SCAN+rVV10 relaxation, 2 runs (8 atoms): 11 s (144 k-points, 5 steps) and 15 s (336 k-points, 4 steps) on 16 vCPUs (AMD EPYC).", "r²SCAN+rVV10 single point with band energies (8 atoms, 225 k-points, bands at 166 k-points): 14 s on 16 vCPUs (AMD EPYC).", "r²SCAN+rVV10 single point with density of states (8 atoms, 105 k-points, 840-point k-mesh for the density of states): 12 s on 16 vCPUs (AMD EPYC).", "r²SCAN+rVV10+SOC single point with density of states (8 atoms, 105 k-points, 840-point k-mesh for the density of states): 38 s on 16 vCPUs (AMD EPYC).", "Together these used 45 vCPU-minutes."]}}